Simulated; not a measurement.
{"formula": "BiIn2Se4", "space_group": "P4/nnc", "property": "point defect", "of": {"defect": "interstitial H"}, "method": {"name": "HSE06 supercell at one k-point, with the atoms held where r²SCAN+rVV10 left them after a search in PBEsol, and corrected for its size", "program": "VASP 6.6.1, with our DFT code for the band gap and the permittivities, and pydefect 0.10.1 for the correction", "known_error": "Hydrogen's levels were 0.09 eV from measured ones on average in eight semiconductors."}, "notes": ["Charges from +1 to −1 were calculated, in a supercell of 56 atoms whose images lie 11.1 Å apart. There, at one mean-value k-point, away from Γ, VASP relaxed twelve defect structures with PBEsol, and then, with r²SCAN+rVV10, the best at each charge that the defect held. A relaxation stops, often at its first step in the second functional, once it is predicted to gain under 4 meV more in the first or 8 meV in the second, and that gain is counted. One that runs out of steps may have up to 50 meV left. The size correction (after Kumagai and Oba) uses a static permittivity of 10.6 to 19.8 by axis.", "Only its likeliest places were calculated, so a lower one may have been missed. Only the nearest neighbours are listed, so longer bonds may be left out.", "The remaining notes are on the crystal's structure and ground state.", "Without spin–orbit coupling, the gap in r²SCAN+rVV10 of a compound of Pb, Bi or Po can be far wider than the real one, as it is in PbTe and Bi₂Te₃.", "With spin–orbit coupling a gap in r²SCAN+rVV10 is usually too narrow, so it needn't be nearer the real one than the gap without."], "caution": "Some of these results are doubtful; see the notes after them.", "values": {"host_band_gap_eV": 2.29, "stable_charges": [1, 0, -1], "transition_levels": [{"charges": "+1/0", "above_valence_band_eV": 1.44, "below_conduction_band_eV": 0.85}, {"charges": "0/-1", "above_valence_band_eV": 1.7, "below_conduction_band_eV": 0.59}]}, "structure": {"origin_choice": 2, "cell": {"a": 7.837, "c": 13.611}, "sites": [["Bi", "4e", 0.25, 0.25, 0.1322], ["In", "4c", 0.25, 0.75, 0.75], ["In", "4d", 0.25, 0.75, 0], ["Se", "16k", 0.064, 0.5789, 0.1257]], "relaxed_in": "r²SCAN+rVV10", "starting_structure": "a guess, made by putting other elements into another crystal's structure, and relaxing or resizing it with learned potentials"}, "ground_state": {"method": "r²SCAN+rVV10", "program": "our DFT code", "energy_above_hull_meV_per_atom": 0, "magnetic_order": "none"}, "notes_on_the_results": {"notes": ["VASP then ran HSE06 on three of the defect's structures and on the perfect cell, with the atoms held. Those are the states that were stable in r²SCAN or might become so, and the hybrid hasn't tested any other charge. The valence-band top is the perfect cell's highest level, moved by r²SCAN's step from its k-point to the true top, and the gap of 2.3 eV is HSE06's by our DFT code. These values leave out spin–orbit coupling, which narrows the ground state's gap by 0.46 eV.", "As the Fermi level rises through the gap, the defect's charge goes from +1 to 0, then −1. (+1/0) lies 1.44 eV above the valence-band top and 0.85 eV below the conduction-band bottom. (0/−1) lies 1.70 eV above the valence-band top and 0.59 eV below the conduction-band bottom.", "Counting from the valence-band top, the study from r²SCAN+rVV10's energies, in the same gap, has (+1/0) at 1.25 eV; (0/−1) at 1.70 eV.", "At a charge of +1, it has 1 Se at 1.49 Å. At a charge of 0, with one unpaired electron and 79% of the atoms' spin on one Bi, it has 1 Bi at 1.83 Å. At a charge of −1, it has 1 Bi at 1.88 Å.", "At a charge of +1 at least one starting structure didn't settle, or rearranged the whole cell, and is left out.", "The remaining notes are on the crystal's structure and ground state.", "The ground state's band edges weren't searched for again with spin–orbit coupling, so its gap with that may be too wide."]}, "run_times": {"this_property": ["Our DFT code, r²SCAN single point (28 atoms, 18 k-points): 26 s on 4 vCPUs (AMD EPYC).", "Our DFT code, r²SCAN single point (28 atoms, 75 k-points): 13 s on 16 vCPUs (AMD EPYC).", "Our DFT code, r²SCAN single point with band energies, 3 runs (28 atoms, 18 k-points): from 14 s (bands at 16 k-points) to 36 s (bands at 17 k-points) on 16 vCPUs (AMD EPYC), summing to 68 s.", "Our DFT code, HSE06 single point with band energies (28 atoms, 18 k-points, bands at 2 k-points): 4.2 min on 32 vCPUs (AMD EPYC).", "Our DFT code, r²SCAN single point with band energies (28 atoms, 32 k-points, bands at 4 k-points): 14 s on 16 vCPUs (AMD EPYC).", "Our DFT code, r²SCAN DFPT Γ-point phonons, permittivity and Born charges with their ground state (28 atoms, 16 k-points, further k-points of its own for the field's response): 2.0 min on 16 vCPUs (AMD EPYC).", "pydefect, finite-size charge corrections, 14 runs: 2 to 3 s each on 4 vCPUs (AMD EPYC), summing to 32 s.", "Its runs, timed or not, include those on the perfect crystal, and the semilocal search for the defect's structures."]}}